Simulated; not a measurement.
{"formula": "GdPd", "space_group": "Cmcm", "property": "relaxed structure and ground state", "method": {"name": "rev-vdW-DF2", "program": "VASP 6.6.1", "in_general": "The crystal is relaxed with density functional theory in VASP, a plane-wave PAW code, using rev-vdW-DF2, a nonlocal van der Waals functional, with spin. DFT starts from a learned potential's guess (PET-MAD or PET-OMat) where that lies near the starting structure, and from the starting structure too where the guess goes far. A few collinear magnetic orders are tried wherever a moment survives, and the relaxation keeps the starting symmetry unless such an order lowers it. All this is at 0 K, for perfectly ordered crystals, without zero-point energy, spin–orbit coupling or a Hubbard U. VASP gives the energies, forces and stresses, and our own optimiser moves the atoms and the cell, with the stress corrected for the finite cutoff."}, "caution": "Some of these results are doubtful; see the notes after them.", "structure": {"cell": {"a": 3.755, "b": 10.659, "c": 4.531}, "sites": [["Gd", "4c", 0, 0.1372, 0.25], ["Pd", "4c", 0, 0.413, 0.25]], "relaxed_in": "rev-vdW-DF2", "starting_structure": "a measured one from the Crystallography Open Database", "before_relaxation": {"space_group": "Cmcm", "cell": {"a": 3.736, "b": 10.55, "c": 4.548}, "sites": [["Gd", "4c", 0, 0.14, 0.25], ["Pd", "4c", 0, 0.415, 0.25]]}}, "values": {"volume_Å3_per_atom": 22.67, "density_g_per_cm3": 9.66, "formation_energy_eV_per_atom": -0.888, "band_gap_eV": 0.0, "magnetic_order": "antiferromagnetic", "net_spin_moment_μB_per_formula_unit": 0.0, "largest_atomic_spin_moment_μB": 6.96}, "measured": ["Measured at an unlisted temperature: a = 3.736 Å, b = 10.550 Å and c = 4.548 Å (Comptes Rendus Hebdomadaires des Seances de l'Academie des Sciences, Serie B 266, 1483, 1968; COD 1522695). The relaxed volume is 1.2% larger. In the measured cell, the relaxed fractional coordinates put every atom within 0.03 Å of its measured place."], "notes_on_the_results": {"notes": ["Relaxed GdPd: space group Cmcm, 4 atoms in the primitive cell, 22.67 Å³ per atom, 9.66 g/cm³", "Neighbours: Gd has 7 Pd (1 at 2.94, 4 at 2.99 and 2 at 3.04 Å) and 8 Gd (2 at 3.70, 2 at 3.76 and 4 at 3.80 Å). Pd has 2 Pd at 2.93 Å and 7 Gd (1 at 2.94, 4 at 2.99 and 2 at 3.04 Å).", "Formation energy: −0.888 eV per atom, from hcp Gd (space group P6_3/mmc, antiferromagnetic in rev-vdW-DF2, unlike the real metal) and fcc Pd (space group Fm-3m, ferromagnetic in rev-vdW-DF2, unlike the real metal).", "Magnetism: undecided, since the lowest states are too close to rank with confidence. One has a net moment of 7.2 μB per formula unit, and the results here are for another, which is antiferromagnetic, with no net moment. Spins are opposed in all of the Gd–Gd pairs at 3.70 Å and in all at 3.76 Å. The spins form (110) layers 1.0 to 2.6 Å apart, two up and two down. The moments within atomic spheres, whose radii are about 0.4 of each atom's shortest bond and so grow with it, are Gd ±6.96 μB.", "This is the lowest state found from nine collinear starts. On the structure relaxed from parallel spins, rougher runs with fewer k-points give the states these energies in meV per Gd, by the share of Gd–Gd pairs that are opposed: this order (all at 3.70 Å, all at 3.76 Å, half at 3.80 Å and half at 5.65 Å), −4.1; all at 3.70 Å, none at 3.76 Å, all at 3.80 Å and none at 5.65 Å, −2.8; half at 3.70 Å, all at 3.76 Å, half at 3.80 Å and half at 5.65 Å, −2.3; none at 3.70 Å, none at 3.76 Å, all at 3.80 Å and all at 5.65 Å, −0.5; parallel, 0. With the full k-points, and relaxed only where that promised a gain, this state lies 4.3 meV per Gd below parallel spins. This order promised next to none, so its structure is the one to which the parallel start relaxed. The list leaves out further states, from 0.0 up.", "Band gap (rev-vdW-DF2): none, so it is a metal. The density of states at the Fermi level, averaged over about 0.1 eV, is 0.77 per eV per atom."]}, "run_times": {"this_calculation": ["VASP, rev-vdW-DF2 single point, 13 runs (spin-polarised): from 46 s (4 atoms, 48 k-points, light settings) to 17 min (8 atoms, 640 k-points) on 16 vCPUs, summing to 47 min.", "The learned potential PET-OMat, finite-difference Hessian to precondition DFT's relaxation, 3 runs (4 atoms): 9 to 13 s each on 4 vCPUs (Intel Xeon), summing to 31 s.", "VASP, rev-vdW-DF2 relaxation, 3 runs (4 atoms, spin-polarised): from 5.6 min (216 k-points, 4 steps) to 13 min (1,200 k-points, 3 steps) on 16 vCPUs (Intel Xeon), summing to 30 min.", "VASP, rev-vdW-DF2 single point with band energies (8 atoms, 640 k-points, bands at 198 k-points, spin-polarised): 25 min on 16 vCPUs (Intel Xeon).", "Together these used 27 vCPU-hours."]}}